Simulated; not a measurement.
{"formula": "PtSi3P2", "space_group": "P1", "property": "surface energy and band edges", "of": {"face": "(0 1 4)", "terminations": ["PtSi2.5P1.5 (out of PtSi3P2), with PtSi3P2 at 1.84 Å beneath it as cut", "Si0.5P0.5 (out of PtSi3P2), with PtSi3P2 at 1.76 Å beneath it as cut"]}, "method": {"name": "r²SCAN on a slab, with HSE06 for the band edges that are marked so", "program": "dft", "known_error": "In our tests on ten faces, ionisation energies were on average 0.4 eV off in HSE06 and 0.8 in r²SCAN, and up to 1.1 and 1.7 too low (MgO), and seven faces' affinities 0.3 and 0.4 eV off on average, and up to 0.9 and 1.2; the surface energy is untested."}, "notes": ["The band edges given are the crystal's own.", "Broken Si–P bonds may be left dangling, and a face that rebonds can have a far lower energy and other band edges.", "The surface stress is rough: in our test on one face of a metal, it went from 0.8 to 1.9 N/m with the mesh and the thickness.", "The cut shares one plane's atoms unevenly between the two sides, and a face that ends in a whole plane can have very different values.", "The slab's two sides differ, so its energy and stress are their means, and any pair of numbers is in the order of the terminations.", "The slab is bare and stoichiometric. A learned potential (PET-OMat) chose its cut and starting positions, from which r²SCAN relaxed it, with its middle held. A reconstruction may have been missed.", "The values leave out spin–orbit coupling."], "caution": "Some of these results are doubtful; see the notes after them.", "values": {"mean_surface_energy_J_per_m2": 1.64, "ionisation_energy_eV": [5.02, 5.51], "electron_affinity_eV": [4.31, 4.8], "ionisation_energy_hse06_eV": [5.07, 5.71], "electron_affinity_hse06_eV": [4.05, 4.68], "work_function_eV": [4.61, 5.1], "mean_tensile_surface_stress_averaged_over_directions_N_per_m": 1.1, "outer_atoms_move_out_from_slab_middle_A": [{"P": {"least": -0.23, "greatest": 0.32}, "Pt": {"least": -0.47, "greatest": -0.24}, "Si": {"least": -0.43, "greatest": 0.13}}, {"Si": -0.11, "P": -0.39}]}, "structure": {"cell": {"a": 4.868, "b": 5.502, "c": 8.104, "alpha": 91.51, "beta": 93.48, "gamma": 108.03}, "sites": [["Pt", "1a", 0, 0, 0], ["Pt", "1a", 0.1471, 0.283, 0.442], ["Si", "1a", 0.2045, 0.7375, 0.8379], ["Si", "1a", 0.3245, 0.0389, 0.2457], ["Si", "1a", 0.5012, 0.3092, 0.6743], ["Si", "1a", 0.7083, 0.6155, 0.1107], ["Si", "1a", 0.8134, 0.2471, 0.1961], ["Si", "1a", 0.8156, 0.8932, 0.5152], ["P", "1a", 0.339, 0.403, 0.9203], ["P", "1a", 0.4431, 0.682, 0.3273], ["P", "1a", 0.6423, 0.9778, 0.7593], ["P", "1a", 0.9427, 0.5554, 0.6046]], "relaxed_in": "r²SCAN", "starting_structure": "a calculated one from the Materials Project", "slab": {"atoms": 108, "thickness_A": 16.7, "surface_cell": {"a": 4.87, "b": 22.84, "gamma": 93.6}}}, "ground_state": {"method": "r²SCAN", "program": "dft", "energy_above_hull_meV_per_atom": 0, "magnetic_order": "none"}, "notes_on_the_results": {"notes": ["Relaxing forms new P–P bonds of 2.28 Å.", "It moves Pt atoms by up to 1.7 Å, so the values are of a face that has rearranged, and may no longer end as it was cut.", "The slab has no gap, because its faces have states of their own or charge passes between them. Moments or a larger reconstruction could open a gap and lower the energy.", "HSE06 was run on a mesh that is coarse for a slab with no gap, so its band edges are less sure.", "The cut breaks 7.2 Si–P (2.24 to 2.31 Å), 6.3 Pt–Si (2.37 to 2.46 Å) and 2.7 Pt–P (2.44 to 2.51 Å) bonds per nm², for the two new faces together.", "Another cut of this face gives 1.58 J/m², as the mean of its two sides.", "The remaining notes are on the crystal's structure and ground state.", "At its size, the gap in r²SCAN is typically 20 to 40% too narrow, by our tests, and can be under half the real one."]}, "run_times": {"this_property": ["The learned potential PET-OMat, first guess at the structure, which DFT may not use (12 atoms): 11 s on 4 vCPUs (AMD EPYC).", "The learned potential PET-OMat, screening and relaxations of candidate slabs, 5 runs (at most 128 atoms): from 70 s (1 face) to 6.8 min (18 faces) on 16 vCPUs (AMD EPYC), summing to 15 min.", "r²SCAN single point, 43 runs: from 13 s (12 atoms, 180 k-points) to 7.0 min (144 atoms, 24 k-points, cell with vacuum) on 16 vCPUs, summing to 1.8 h.", "r²SCAN relaxation in a fixed cell, 15 runs (cell with vacuum): from 44 s (48 atoms, 8 k-points, 6 steps) to 12 min (108 atoms, 16 k-points, 14 steps) on 16 vCPUs (AMD EPYC), summing to 48 min.", "r²SCAN single point with band energies (72 atoms, 50 k-points, bands at 22 k-points, cell with vacuum): 3.8 min on 16 vCPUs (AMD EPYC).", "r²SCAN single point with band energies, 2 runs (12 atoms, bands at 1 k-point): 21 s (80 k-points) and 24 s (96 k-points) on 4 vCPUs (AMD EPYC).", "HSE06 single point with band energies (12 atoms, 80 k-points, bands at 7 k-points): 50 s on 16 vCPUs (Intel Xeon).", "HSE06 single point, 5 runs (cell with vacuum): from 28 min (48 atoms, 8 k-points) to 53 min (72 atoms, 5 k-points) on 16 vCPUs (AMD EPYC), summing to 3.4 h.", "Together these used 101 vCPU-hours.", "These runs were for 8 cuts of its faces together."]}}